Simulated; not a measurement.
{"formula": "C17H17FO2", "space_group": "P-1", "property": "effective masses", "method": {"name": "r²SCAN+rVV10 without spin–orbit coupling or phonons, as the bare bands' conductivity masses, averaged over each edge's carriers at 300 K", "program": "The DFT code and BoltzTraP2 26.3.1"}, "notes": ["A carrier's mass is the harmonic mean over directions.", "The distance to the next band is the least at one k-point, among the states within 0.1 eV of the edge.", "Values are capped at 50 mₑ. A heavier mass is only rough, and the interpolation's noise can make it far too light.", "Coordinates of k are in the reciprocal axes of the conventional cell.", "The remaining notes are on the crystal's structure and ground state.", "In a crystal of molecules, the gap in r²SCAN+rVV10 was typically 35 to 45% narrower than by G₀W₀ in our tests."], "values": {"electron_mass_mₑ": 5.7, "electron_masses_by_direction_mₑ": {"along b": 1.9, "at 9° from the normal to the ab plane": "over 50", "at 6° from the normal to the bc plane": "over 50"}, "electron_density_of_states_mass_mₑ": 8.8, "effective_density_of_conduction_states_at_300_K_per_cm3": 6.5e+20, "conduction_bottom_at": "zone-boundary point k = (0.5, 0.5, 0)", "distance_to_the_next_conduction_band_eV": 0.09, "hole_mass_mₑ": 5.6, "hole_masses_by_direction_mₑ": {"along a": 1.9, "at 12° from the normal to the ac plane": "over 50", "at 5° from the normal to the ab plane": "over 50"}, "hole_density_of_states_mass_mₑ": 7.7, "effective_density_of_valence_states_at_300_K_per_cm3": 5.4e+20, "valence_top_at": "zone-boundary point k = (0.5, 0, 0.5)", "distance_to_the_next_valence_band_eV": 0.2}, "structure": {"cell": {"a": 8.239, "b": 8.444, "c": 10.626, "alpha": 71.43, "beta": 80.55, "gamma": 66.27}, "sites": [["C", "2i", 0.0075, 0.3039, 0.166], ["C", "2i", 0.0308, 0.6093, 0.1884], ["C", "2i", 0.0736, 0.7557, 0.2], ["C", "2i", 0.1321, 0.3778, 0.8439], ["C", "2i", 0.1377, 0.5339, 0.854], ["C", "2i", 0.1243, 0.8456, 0.4315], ["C", "2i", 0.1691, 0.2959, 0.1966], ["C", "2i", 0.181, 0.4503, 0.209], ["C", "2i", 0.2255, 0.5112, 0.4939], ["C", "2i", 0.2538, 0.6737, 0.3998], ["C", "2i", 0.2617, 0.6752, 0.2507], ["C", "2i", 0.3239, 0.3493, 0.4774], ["C", "2i", 0.3406, 0.4794, 0.2353], ["C", "2i", 0.3637, 0.8286, 0.0174], ["C", "2i", 0.366, 0.79, 0.1648], ["C", "2i", 0.4484, 0.3422, 0.3574], ["C", "2i", 0.4476, 0.8472, 0.6561], ["H", "2i", -0.0064, 0.1856, 0.1566], ["H", "2i", -0.0133, 0.8653, 0.4232], ["H", "2i", 0.1268, 0.5301, 0.5746], ["H", "2i", 0.1472, 0.9648, 0.3674], ["H", "2i", 0.1401, 0.8355, 0.5342], ["H", "2i", 0.248, 0.2536, 0.8583], ["H", "2i", 0.242, 0.9445, 0.9824], ["H", "2i", 0.2823, 0.1699, 0.2085], ["H", "2i", 0.3128, 0.2266, 0.5448], ["H", "2i", 0.3583, 0.718, -0.0115], ["H", "2i", 0.3884, 0.6624, 0.4119], ["H", "2i", 0.3623, 0.926, 0.5716], ["H", "2i", 0.3623, 0.8472, 0.7464], ["H", "2i", 0.4309, 0.474, 0.1477], ["H", "2i", 0.4766, 0.8633, 0.9683], ["H", "2i", 0.467, 0.0818, 0.3444], ["H", "2i", 0.4539, 0.603, 0.6349], ["O", "2i", 0.0216, 0.085, 0.8266], ["O", "2i", 0.4418, 0.8518, 0.2139], ["F", "2i", 0.2917, 0.5298, 0.8869]], "relaxed_in": "r²SCAN+rVV10", "starting_structure": "a measured one from the Crystallography Open Database"}, "ground_state": {"method": "r²SCAN+rVV10", "program": "dft", "energy_above_hull_meV_per_atom": 188, "magnetic_order": "none"}, "notes_on_the_results": {"notes": ["Electrons, whose edge lies at the zone-boundary point k = (0.5, 0.5, 0): 1.92 mₑ along b, 130 at 9° from the normal to the ab plane and 1100 at 6° from the normal to the bc plane, with a harmonic mean of 5.68. Their density-of-states mass, with all bands and valleys, is 8.78 mₑ. At the edge's own wavevector, the next band lies 0.16 eV higher. Among the states within 0.1 eV of the edge, that vertical distance falls to about 0.09 eV.", "Holes, whose edge lies at the zone-boundary point k = (0.5, 0, 0.5): 1.93 mₑ along a, 53 at 12° from the normal to the ac plane and 290 at 5° from the normal to the ab plane, with a harmonic mean of 5.56. Their density-of-states mass, with all bands and valleys, is 7.70 mₑ. At the edge's own wavevector, the next band lies 0.40 eV lower. Among the states within 0.1 eV of the edge, that vertical distance falls to about 0.20 eV.", "The remaining notes are on the crystal's structure and ground state.", "Its volume ends 7% smaller than in the measured structure from which it began. The calculation leaves out thermal and zero-point expansion."], "on_the_method": {"known_error": "We have no test on crystals of molecules or on bands as narrow as its electrons' and holes', whose masses depend strongly on the functional, and whose real carriers often hop as small polarons."}}, "run_times": {"this_property": ["r²SCAN+rVV10 single point with band energies, 5 runs (74 atoms, 18 k-points): from 12 s (bands at 2 k-points) to 72 s (bands at 51 k-points) on 16 vCPUs, summing to 3.5 min.", "BoltzTraP2, band interpolation and Boltzmann transport (74 atoms, 6 bands, 296 irreducible k-points): 3 s on 4 vCPUs (Intel Xeon).", "Together these used 56 vCPU-minutes."]}}